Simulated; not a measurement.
{"formula": "SmBO3", "space_group": "P-1", "property": "elastic stiffness", "method": {"name": "r²SCAN, from the stresses under strains of about 1% with the atoms relaxed, at 0 K", "program": "our DFT code", "known_error": "In our tests of r²SCAN on semiconductors and insulators without moments, the bulk modulus was typically 6% from the measured one (167 crystals), and the shear modulus 4%, mostly too high (57)."}, "notes": ["The constants are the independent ones, in Voigt's notation, with x along a and y in the plane of a and b.", "The first three moduli are a polycrystal's, as Hill's means of Reuss's and Voigt's bounds, and they give the sound speeds and the Debye temperature. The hydrostatic bulk modulus is a single crystal's, in the limit of zero pressure. The minimum conductivity is Cahill's estimate of what vibrations alone would carry in the same solid fully disordered, at high temperature, and isn't the crystal's.", "An elastically stable crystal can still have unstable vibrations.", "With 4f held in the core, any softening from those electrons' order or their response to a strain is left out. In our tests on 19 such crystals of trivalent lanthanides, eight of them elements, the bulk modulus was typically 4% from the measured one.", "The remaining notes are on the crystal's structure and ground state.", "A measured crystal that otherwise matches it is reported with a distortion to a lower symmetry, which the calculated one lacks.", "A real form can lie above another if it is made at high pressure or temperature. DFT can also misrank two forms, as r²SCAN puts rutile above anatase, and hcp Co above bcc.", "Sm is calculated as trivalent, with its 4f electrons held in the core, so their moment and levels are left out. Its PAW file is pslibrary's, regenerated with an added f projector that was set by agreement with VASP.", "Sm's empty 4f level may really lie below the conduction band, and narrow the gap.", "The gap in r²SCAN is usually too narrow, unless a real 4f level lies inside it."], "caution": "Some of these results are doubtful; see the notes after them.", "values": {"bulk_modulus_GPa": 85.9, "shear_modulus_GPa": 46.3, "young_modulus_GPa": 118, "poisson_ratio": 0.27, "elastically_stable": true, "elastic_constants_GPa": {"C11": 256, "C12": 91.3, "C13": 74.9, "C22": 245, "C23": 51.7, "C33": 241, "C44": 37.7, "C55": 63.2, "C66": 45.2, "C14": -0.1, "C15": -45.9, "C16": -49.5, "C24": -7.9, "C25": -17.0, "C26": -55.5, "C34": -38.5, "C35": -52.0, "C36": -2.6, "C45": -1.4, "C46": -8.9, "C56": -14.4}, "density_g_per_cm3": 5.91, "hydrostatic_bulk_modulus_GPa": 40.9, "bulk_modulus_bounds_GPa": [40.9, 131], "shear_modulus_bounds_GPa": [28.5, 64.2], "universal_anisotropy_index": 8.5, "bulk_over_shear_modulus": 1.85, "young_moduli_along_x_y_z_GPa": [130, 141, 142], "linear_compressibilities_along_x_y_z_per_TPa": [8.58, 8.31, 7.57], "longitudinal_sound_speed_km_per_s": 5.0, "transverse_sound_speed_km_per_s": 2.8, "mean_sound_speed_km_per_s": 3.12, "debye_temperature_K": 408, "minimum_lattice_thermal_conductivity_W_per_m_K": 1.1}, "structure": {"cell": {"a": 6.234, "b": 6.487, "c": 6.492, "alpha": 93.09, "beta": 107.91, "gamma": 107.44}, "sites": [["Sm", "2i", 0.0589, 0.3455, 0.271], ["Sm", "2i", 0.4377, 0.2178, 0.8133], ["B", "2i", 0.0228, 0.7861, 0.2405], ["B", "2i", 0.4905, 0.2712, 0.2763], ["O", "2i", 0.0304, 0.0261, 0.7706], ["O", "2i", 0.0891, 0.3636, 0.6464], ["O", "2i", 0.1499, 0.717, 0.1281], ["O", "2i", 0.3752, 0.3845, 0.1279], ["O", "2i", 0.3781, 0.8343, 0.7971], ["O", "2i", 0.4541, 0.2661, 0.4708]], "relaxed_in": "r²SCAN", "starting_structure": "a measured one from the Crystallography Open Database"}, "ground_state": {"method": "r²SCAN", "program": "our DFT code", "energy_above_hull_meV_per_atom": 10, "magnetic_order_without_4f_moments": "none"}, "notes_on_the_results": {"notes": ["The crystal is so anisotropic that its polycrystal's moduli are only a rough guide.", "The remaining notes are on the crystal's structure and ground state.", "The crystal's relaxation began in space group P1 with 20 atoms in the primitive cell, and ended within 0.03 Å of the higher symmetry of space group P-1.", "The crystal lies 10 meV per atom above another structure of this formula, one built by analogy with a form of GdBO₃, in space group C2/c."]}, "run_times": {"this_property": ["Our DFT code, r²SCAN relaxation in a fixed cell for the elastic constants, 13 runs (20 atoms, 96 k-points): from 8 s (1 step) to 29 s (5 steps) on 16 vCPUs, summing to 5.3 min."]}}